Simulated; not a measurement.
{"formula": "BiSb4S8", "space_group": "F-43m", "property": "plasma frequency and Fermi velocity", "method": {"name": "r²SCAN+rVV10", "program": "The DFT code and BoltzTraP2 26.3.1", "known_error": "In our tests on 28 metals, its plasma frequencies missed the measured ones by 13% in the median and were mostly too high, most of all in the magnets Fe and FeSn, at 1.7 and 2.6 times the measured."}, "notes": ["BoltzTraP2 interpolated the bands from 29 irreducible k-points. The sums over the Fermi surface are at 300 K, without spin–orbit coupling. The plasma frequency is Drude's, unscreened. All electrons are taken to have one mean free path λ, which isn't calculated. Correlations that make electrons heavier are left out."], "values": {"plasma_frequency_eV": 1.08, "rms_fermi_velocity_1e5_m_per_s": 1.21, "resistivity_times_mean_free_path_1e-16_ohm_m2": 55.3}, "structure": {"cell": {"a": 11.334}, "sites": [["Bi", "4a", 0, 0, 0], ["Sb", "16e", 0.3826, 0.3826, 0.3826], ["S", "16e", 0.1335, 0.1335, 0.1335], ["S", "16e", 0.6159, 0.6159, 0.6159]], "relaxed_in": "r²SCAN+rVV10", "starting_structure": "a calculated one from the Alexandria database"}, "ground_state": {"method": "r²SCAN+rVV10", "program": "dft", "energy_above_hull_meV_per_atom": 155, "magnetic_order": "none"}, "notes_on_the_results": {"notes": ["On their own k-mesh, these sums have 0.85 states per eV and atom at the Fermi level.", "The remaining notes are on the crystal's structure and ground state.", "The ground state's Fermi level lies about 0.1 eV below a gap of about 1.5 eV, with 1 hole between them for every 13 atoms."]}, "run_times": {"this_property": ["r²SCAN+rVV10 single point with band energies (13 atoms, 5×5×5 k-mesh, bands at 16 k-points): 19 s on 4 vCPUs (AMD EPYC).", "r²SCAN+rVV10 single point with band energies, 2 runs (13 atoms, 5×5×5 k-mesh): 11 s (bands at 29 k-points) and 41 s (bands at 320 k-points) on 16 vCPUs (AMD EPYC).", "BoltzTraP2, band interpolation and Boltzmann transport, 2 runs (13 atoms, 4 bands): 3 s (16 irreducible k-points) and 3 s (29 irreducible k-points) on 4 vCPUs (AMD EPYC).", "Together these used 16 vCPU-minutes."]}}